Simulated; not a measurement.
{"material": "amorphous Y₀.₆Nb₀.₄O₁.₁₆N₀.₅ on GaN", "family": "amorphous insulators on GaN and silicon carbide", "design": {"channel": "GaN", "host": "Y", "guest": "Nb", "share": 0.4, "nitrogen": 0.3}, "what": "band alignment of amorphous Y₀.₆Nb₀.₄O₁.₁₆N₀.₅ on GaN(0001)", "method": "The line-up is the mean of 10 stacks in r²SCAN, and the insulator's edges are the median of 6 vibrating cells in dielectric-dependent PBE0. All were quenched with the learned potential PET-MAD. The channel's edges are HSE06's, with spin–orbit coupling. The code is our DFT code, but for the channel's lattice and spin–orbit shift and the permittivity, which are VASP's. The interfaces are abrupt, with no interlayer. A stack has a gap if r²SCAN gives it over 0.3 eV at its one k-point. The others are averaged in, and the barriers are unsound if they are the majority. The optical permittivity is from r²SCAN in VASP.", "check_against_measurements": {"summary": "Barriers for holes were compared with 18 photoemission values from three groups, mostly of simple oxides on GaN. A change of insulator within one group's values was 0.63 eV off, against 1.03 eV for predicting no change, but among the metal oxides alone it was hardly better than predicting no change. Barriers for electrons failed the same check (1.6 eV off, no better than no change), and oxynitrides, the interface's own dipole and the other properties are unchecked.", "properties": {"barrier for holes": {"bar": "missed, with an error in a change of 0.63 eV, where 0.5 was allowed and predicting no change gives 1.03", "least_change_taken_as_resolved": "0.65 eV"}}, "failed": {"barrier for electrons": "an error in a change of 1.63 eV, against a bar of 0.50 and 1.60 for predicting no change"}}, "known_limit": "Against 12 measured cases on GaN and SiC, ten of this method's conduction edges were within about 0.8 eV, as often high as low. MgO's was about 3 eV too low, and that of an oxide of Al and Ti 1.5 eV too high. So a change in the barrier for electrons between insulators was no better than predicting none.", "caveats": ["By our own rule, a cell is partly crystallised if its cations' strongest Bragg peak is over half a perfect crystal's. Glassy ones have 0.15 to 0.4 of it, and some lie between.", "The hybrid's gaps of these glasses can miss those of real films by about 2 eV either way. Silica's is 9.9 eV against a measured 8.9 (Afanas'ev and Stesmans, 2000), and MgO's barriers on GaN are 2.3 eV for holes and 0.1 for electrons, against a measured 1.2 and 2.8 (Supardan and colleagues, 2019)."], "percent_of_stacks_with_a_gap": 100.0, "channel_gap_ev": 3.154, "values": {"electron_barrier_ev": 0.877, "hole_barrier_ev": 0.026, "insulator_gap_ev": 4.058, "density_g_cm3": 4.975, "optical_permittivity": 4.936}, "standard_errors_of_sampling": {"electron_barrier_ev": 0.161, "hole_barrier_ev": 0.152, "insulator_gap_ev": 0.094, "density_g_cm3": 0.045, "optical_permittivity": 0.077}, "partly_crystallised_but_counted_with_the_rest": {"stacks": "0 of 10", "cells_of_the_glass": "0 of 6"}, "definitions": "The barrier for holes is the channel's valence edge less the insulator's, and that for electrons is the insulator's conduction edge less the channel's. By our own rule, the glass's valence edge passes over one filled level for every 20 anions, which in oxides usually puts it 0.2 to 0.7 eV under the highest, and with nitrogen can put it further. Its conduction edge passes over up to as many empty levels that are spread over fewer than ten atoms.", "run_times": ["r²SCAN and HSE06 on the channel's crystal in our DFT code (4 atoms): 11 s on 16 vCPUs (Intel Xeon).", "melt, quench and vibrations of the glass with PET-MAD, 6 runs (106 atoms): 1,191 to 1,724 s each on 4 vCPUs (Intel Xeon).", "r²SCAN relaxation of the glass in our DFT code, 6 runs (106 atoms): 295 to 851 s each on 16 vCPUs (AMD EPYC, Intel Xeon).", "levels of the glass in our DFT code, once with HSE06 and twice with dielectric-dependent PBE0, 6 runs (106 atoms): 258 to 482 s each on 16 vCPUs (AMD EPYC, Intel Xeon).", "melt and quench of the insulator on the channel with PET-MAD, 10 runs (282 atoms): 883 to 2,421 s each on 16 vCPUs (AMD EPYC, Intel Xeon).", "r²SCAN relaxation of the stack in our DFT code, 10 runs (372 atoms): 315 to 1,817 s each on 16 vCPUs (AMD EPYC, Intel Xeon)."]}